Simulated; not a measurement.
{"formula": "Na3LiAt4", "space_group": "Cmmm", "property": "electric field gradients and quadrupole couplings", "method": {"name": "r²SCAN+rVV10", "program": "dft", "known_error": "In our tests on 74 crystals, 83 quadrupole couplings of various elements lay typically 10% from the measured ones, and within 25% four times in five, though small ones can be far off."}, "notes": ["The gradients are for atoms at rest. Vzz is the tensor's principal value of largest size. A coupling is the size of eQVzz/h, for the isotope's tabulated quadrupole moment Q (Stone, IAEA, INDC(NDS)-0833, 2021). A site's number counts its element's sites in the structure's order.", "Spin–orbit coupling is left out, which can move the gradients at and beside At. In our tests it moved some heavy elements' by next to nothing, and Bi's in Bi₂Se₃ by over half.", "We haven't compared a gradient at At1 and At2 with measurement, so the known error doesn't cover it.", "The remaining notes are on the crystal's structure and ground state.", "Nearly all the compounds of At from which the hull is built are copies of like elements' compounds, so a missing competing phase is likelier than usual.", "Spin–orbit coupling, left out unless a result names it, is strong in At. In our r²SCAN tests it raised four astatides' formation energies by 0.2 eV per At atom, lowered KAtF₄'s by as much, and narrowed the astatides' gaps by up to 0.9 eV.", "The gap in r²SCAN+rVV10 is typically 20 to 30% too narrow, by our tests.", "With spin–orbit coupling a gap in r²SCAN+rVV10 is usually too narrow, so it needn't be nearer the real one than the gap without."], "caution": "Some of these results are doubtful; see the notes after them.", "values": {"sites": {"Na1": {"Vzz_1e21_V_per_m2": -0.038, "asymmetry": 0.7, "Vzz_axis": "along a", "isotope": "23Na", "quadrupole_coupling_size_MHz": 0.095, "highest_NQR_line_MHz": 0.051}, "Na2": {"Vzz_1e21_V_per_m2": -0.053, "asymmetry": 0.84, "Vzz_axis": "at 45° to its shortest bond (to At)", "isotope": "23Na", "quadrupole_coupling_size_MHz": 0.133, "highest_NQR_line_MHz": 0.074}, "Li": {"Vzz_1e21_V_per_m2": 0.0}, "At1": {"Vzz_1e21_V_per_m2": -7.28, "asymmetry": 0.02}, "At2": {"Vzz_1e21_V_per_m2": 7.31, "asymmetry": 0.12}}}, "structure": {"cell": {"a": 9.193, "b": 12.975, "c": 4.58}, "sites": [["Na", "2a", 0, 0, 0], ["Na", "4f", 0.25, 0.25, 0.5], ["Li", "2b", 0.5, 0, 0], ["At", "4h", 0.2612, 0, 0.5], ["At", "4i", 0, 0.256, 0]], "relaxed_in": "r²SCAN+rVV10", "starting_structure": "a guess, made by putting other elements into another crystal's structure, with its cell estimated from like compounds, by learned potentials and a fit to DFT's volumes"}, "ground_state": {"method": "r²SCAN+rVV10", "program": "dft", "energy_above_hull_meV_per_atom": 7, "magnetic_order": "none"}, "notes_on_the_results": {"notes": ["At Li, Vzz is under 0.005 in size, and is counted as zero.", "Where the asymmetry is near 1, Vzz's sign and axis say little."]}, "run_times": {"this_property": ["r²SCAN+rVV10 single point with electric field gradients (8 atoms, 128 k-points): 23 s on 4 vCPUs (Intel Xeon)."]}}